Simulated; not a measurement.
{"formula": "K2PbThTe4", "space_group": "P2/m", "property": "electric field gradients and quadrupole couplings", "method": {"name": "r²SCAN+rVV10", "program": "dft", "known_error": "In our tests on 74 crystals, 83 quadrupole couplings of various elements lay typically 10% from the measured ones, and within 25% four times in five, though small ones can be far off."}, "notes": ["The gradients are for atoms at rest. Vzz is the tensor's principal value of largest size. A coupling is the size of eQVzz/h, for the isotope's tabulated quadrupole moment Q (Stone, IAEA, INDC(NDS)-0833, 2021). A site's number counts its element's sites in the structure's order.", "Spin–orbit coupling is left out, which can move the gradients at and beside Pb, Th and Te. In our tests it moved some heavy elements' by next to nothing, and Bi's in Bi₂Se₃ by over half.", "We haven't compared a gradient at Pb and Th with measurement, so the known error doesn't cover it.", "The remaining notes are on the crystal's structure and ground state.", "With spin–orbit coupling a gap in r²SCAN+rVV10 is usually too narrow, so it needn't be nearer the real one than the gap without."], "caution": "Some of these results are doubtful; see the notes after them.", "structure": {"cell": {"a": 8.063, "b": 4.633, "c": 8.455, "beta": 107.96}, "sites": [["K", "1a", 0, 0, 0], ["K", "1e", 0.5, 0.5, 0], ["Pb", "1f", 0, 0.5, 0.5], ["Th", "1g", 0.5, 0, 0.5], ["Te", "2m", 0.2523, 0, 0.7183], ["Te", "2n", 0.27, 0.5, 0.2835]], "relaxed_in": "r²SCAN+rVV10", "starting_structure": "a calculated one from the Alexandria database"}, "values": {"sites": {"K1": {"Vzz_1e21_V_per_m2": -0.59, "asymmetry": 0.82, "Vzz_axis": "along c", "isotope": "39K", "quadrupole_coupling_size_MHz": 0.864, "highest_NQR_line_MHz": 0.478}, "K2": {"Vzz_1e21_V_per_m2": -0.78, "asymmetry": 0.47, "Vzz_axis": "at 54° to its shortest bond (to Te)", "isotope": "39K", "quadrupole_coupling_size_MHz": 1.13, "highest_NQR_line_MHz": 0.587}, "Pb": {"Vzz_1e21_V_per_m2": 7.34, "asymmetry": 0.02}, "Th": {"Vzz_1e21_V_per_m2": -13.0, "asymmetry": 0.58, "isotope": "229Th", "quadrupole_coupling_size_MHz": 977, "highest_NQR_line_MHz": 277}, "Te1": {"Vzz_1e21_V_per_m2": -10.9, "asymmetry": 0.12}, "Te2": {"Vzz_1e21_V_per_m2": 5.8, "asymmetry": 0.3}}}, "ground_state": {"method": "r²SCAN+rVV10", "program": "dft", "energy_above_hull_meV_per_atom": 3, "magnetic_order": "none"}, "notes_on_the_results": {"notes": ["Where the asymmetry is near 1, Vzz's sign and axis say little.", "The remaining notes are on the crystal's structure and ground state.", "Spin–orbit coupling narrows the gap in r²SCAN+rVV10 little, if at all. In our tests on such compounds of Pb, Bi or Po, that gap was typically 20 to 30% narrower than HSE06's, which may itself be too wide."]}, "run_times": {"this_property": ["r²SCAN+rVV10 single point with electric field gradients (8 atoms, 140 k-points): 29 s on 4 vCPUs (Intel Xeon)."]}}